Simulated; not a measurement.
{"formula": "Ba2MgZnAs4", "space_group": "I-4m2", "property": "lattice thermal conductivity", "of": {"temperature_K": 300}, "method": {"name": "harmonic phonons by finite displacements in r²SCAN+rVV10", "program": "Our DFT code for the forces and phonopy 4.13 for the interpolation, with our own scripts for the force constants and sums", "known_error": "In our tests of r²SCAN, 11 of 136 crystals with a measured structure had an imaginary mode, and in 7 crystals whose lowest mode was at 20i to 73i cm⁻¹, VASP's lay within 9 cm⁻¹ of it."}, "notes": ["The electrons are smeared by 0.15 eV, which weakens any anomaly that comes from the Fermi surface.", "In a metal an imaginary mode can depend on the functional: in our test on a compound without moments, one of about 70i cm⁻¹ in r²SCAN was a real 75 in PBEsol.", "The k-points can move a metal's low modes far: in our tests a denser mesh raised one by half in one metal, and made a large imaginary one real in another."], "caution": "Some of these results are doubtful; see the notes after them.", "values": {"conductivity_W_per_m_K": null}, "structure": {"cell": {"a": 4.15, "c": 23.654}, "sites": [["Ba", "4e", 0, 0, 0.1108], ["Mg", "2c", 0, 0.5, 0.25], ["Zn", "2d", 0, 0.5, 0.75], ["As", "4e", 0, 0, 0.3161], ["As", "4f", 0, 0.5, 0.5002]], "relaxed_in": "r²SCAN+rVV10", "starting_structure": "a calculated one from the Open Quantum Materials Database"}, "ground_state": {"method": "r²SCAN+rVV10", "program": "our DFT code", "energy_above_hull_meV_per_atom": 63, "magnetic_order": "none"}, "notes_on_the_results": {"notes": ["No conductivity was calculated, since the Boltzmann equation needs every phonon to be real.", "The imaginary modes weren't calculated again with more k-points, although too few can make one where the bands are steep.", "There are imaginary modes at 3 of the 4 wavevectors that were calculated. The lowest calculated mode is 265i cm⁻¹ at Γ. It has 100% of its kinetic energy on As, and moves the atoms mostly perpendicular to c. As moves furthest. So the crystal, as calculated, would distort at 0 K.", "The remaining notes are on the crystal's structure and ground state.", "The ground state's bands, in r²SCAN+rVV10, touch or overlap only slightly, and that functional can close a real gap."]}, "run_times": {"this_property": ["Our DFT code, r²SCAN+rVV10 single point (8 atoms, 576 k-points): 29 s on 4 vCPUs (AMD EPYC).", "Our DFT code, r²SCAN+rVV10 single point, 38 runs: from 30 s (8 atoms, 576 k-points) to 92 s (16 atoms, 288 k-points) on 16 vCPUs, summing to 39 min.", "phonopy, phonon spectrum and thermal properties from given force constants (8 atoms): 2 s on 4 vCPUs (AMD EPYC).", "phonopy, phonon density of states from given force constants (8 atoms): 1 s on 4 vCPUs (AMD EPYC).", "Together these used 10 vCPU-hours."]}}